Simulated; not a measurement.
{"formula": "BaCu2SnSe4", "space_group": "Ama2", "property": "surface energy and band edges", "of": {"face": "(0 1 1)", "terminations": ["half a plane of Se, with Ba2Se2 at 0.63 Å beneath it as cut", "half a plane of Se, with Se at 1.27 Å and 2 Cu at 1.52 Å beneath it as cut"]}, "method": {"name": "r²SCAN+rVV10 on a slab", "program": "dft"}, "notes": ["The cut leaves half of one plane on each side, and a face that ends in a whole plane can have very different values.", "The cut breaks 6.9 Ba–Se (3.32 to 3.38 Å), 4.2 Cu–Se (2.42 to 2.48 Å) and 0.7 Sn–Se (2.55 Å) bonds per nm², for the two new faces together.", "The slab's two sides differ, so its energy and stress are their means, and any pair of numbers is in the order of the terminations.", "The slab is bare and stoichiometric. A learned potential (PET-OMat) chose its cut.", "The values leave out spin–orbit coupling.", "The remaining notes are on the crystal's structure and ground state.", "r²SCAN+rVV10 puts Cu's and Ag's filled d levels too high, so such a compound's gap is typically 0.6 to 1.1 eV too narrow, and can close."], "caution": "Some of these results are doubtful; see the notes after them.", "structure": {"cell": {"a": 11.031, "b": 11.232, "c": 6.745}, "sites": [["Ba", "4a", 0, 0, 0], ["Cu", "8c", 0.1297, 0.2201, 0.404], ["Sn", "4b", 0.25, 0.3514, 0.9044], ["Se", "4b", 0.25, 0.062, 0.253], ["Se", "4b", 0.25, 0.3901, 0.2763], ["Se", "8c", 0.0693, 0.2443, 0.7461]], "relaxed_in": "r²SCAN+rVV10", "starting_structure": "a measured one from the Crystallography Open Database", "slab": {"atoms": 96, "thickness_A": 17.3, "surface_cell": {"a": 11.03, "b": 13.1, "gamma": 90.0}}}, "values": {"mean_surface_energy_J_per_m2": null, "ionisation_energy_eV": null, "electron_affinity_eV": null}, "ground_state": {"method": "r²SCAN+rVV10", "program": "dft", "energy_above_hull_meV_per_atom": 4, "magnetic_order": "none"}, "notes_on_the_results": {"notes": ["As cut, the slab has an electric field inside, from a polar cut or from charge that passes between its sides, and it wasn't relaxed. Another termination of this face needn't have one. Such a field tilts a slab's levels, and makes its energy depend on its thickness. So its figures are unreliable, and none is given as a value."], "on_the_method": {"known_error": "None applies, since it gives no value."}}, "run_times": {"this_property": ["The learned potential PET-OMat, first guess at the structure, which DFT may not use (16 atoms): 11 s on 4 vCPUs (AMD EPYC).", "The learned potential PET-OMat, screening and relaxations of candidate slabs, 3 runs (at most 128 atoms): from 50 s (1 face) to 5.8 min (13 faces) on 16 vCPUs (Intel Xeon), summing to 7.9 min.", "r²SCAN+rVV10 single point, 22 runs: from 20 s (32 atoms, 6 k-points, cell with vacuum) to 5.2 min (96 atoms, 25 k-points, cell with vacuum) on 16 vCPUs (AMD EPYC), summing to 30 min.", "r²SCAN+rVV10 single point, 2 runs (16 atoms, 90 k-points): 59 to 63 s each on 4 vCPUs (AMD EPYC).", "r²SCAN+rVV10 relaxation in a fixed cell, 7 runs (cell with vacuum): from 31 s (32 atoms, 8 k-points, 5 steps) to 3.7 min (64 atoms, 8 k-points, 7 steps) on 16 vCPUs (AMD EPYC), summing to 10 min.", "HSE06 single point with band energies (16 atoms, 48 k-points, bands at 2 k-points): 2.1 min on 16 vCPUs (Intel Xeon).", "r²SCAN+rVV10 single point with band energies, 2 runs (16 atoms, bands at 1 k-point): 25 s (48 k-points) and 37 s (63 k-points) on 4 vCPUs (AMD EPYC).", "r²SCAN+rVV10 single point with band energies, 2 runs (15 k-points, bands at 14 k-points, cell with vacuum): 99 s (48 atoms) and 3.3 min (64 atoms) on 16 vCPUs (AMD EPYC).", "HSE06 single point, 3 runs (32 atoms, cell with vacuum): from 2.2 min (6 k-points) to 3.0 min (8 k-points) on 16 vCPUs (AMD EPYC), summing to 7.5 min.", "Together these used 17 vCPU-hours.", "These runs were for 5 cuts of its faces together."]}}